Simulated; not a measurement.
{"formula": "Y3Ga5TiO14", "space_group": "P321", "property": "relaxed structure and formation energy", "method": {"name": "r²SCAN", "program": "dft", "known_error": "On oxides and halides in our tests, it missed measured formation enthalpies by 0.07 eV per atom and volumes by 1% on average. Its competing phases and elements may have used one too. Put on one zero, their energies agreed within 0.13 meV per atom in nine of ten, but about one magnetic run in fifty ended in another state."}, "notes": ["A learned potential took the relaxation's first steps, and DFT finished it. No distortion of lower symmetry was looked for, except any that an order of spins or orbitals brings, so the crystal may be unstable against one.", "The hull is built from a list of measured and predicted phases of these elements, in the same method. Most of those were relaxed by a learned potential and then loosely by DFT, which in a few left the potential's cell as it was.", "In our tests the cohesive energies of 22 transition metals missed by 0.4 eV per atom on average, and a compound carries its elements' errors in proportion.", "A label such as Ga1 counts that element's sites, in the structure's order.", "Our list of phases has no other structure of this formula, so none was compared.", "In a wide-gap oxide of Ti, V, Nb, Ta, Mo or W, the gap in r²SCAN is typically 0 to 15% below the measured edge of absorption, by our tests."], "values": {"formation_energy_eV_per_atom": -2.832, "energy_above_hull_meV_per_atom": 54, "cohesive_energy_eV_per_atom": 5.92, "band_gap_eV": 3.68, "gap_is_direct": true, "least_direct_gap_eV": 3.68, "density_g_per_cm3": 5.34, "volume_Å3_per_atom": 11.99, "magnetic_order": "none", "dimensions_of_bonding": 3, "is_polar": false, "nearest_neighbours_Å": {"Ga–O": 1.8, "Ti–O": 1.97, "Y–O": 2.26}, "neighbours": {"Y": "8 O (4 at 2.26 to 2.27, 2 at 2.54 and 2 at 2.85 Å)", "Ga1": "4 O (1 at 1.80 and 3 at 1.85 Å) [GaO₄ tetrahedron, angles 99 to 119°]", "Ga2": "6 O (2 at 1.85, 2 at 1.86 and 2 at 2.54 Å)", "Ti": "6 O at 1.97 Å", "O1": "1 Ga at 1.80 Å and 3 Y at 2.54 Å", "O2": "2 Ga at 1.85 and 2.54 Å, 1 Ti at 1.97 Å and 1 Y at 2.27 Å", "O3": "2 Ga at 1.85 and 1.86 Å (113° apart) and 2 Y at 2.26 and 2.85 Å"}, "shortest_distances_of_other_pairs_Å": {"Ga–Ga": 3.09, "Ga–Ti": 3.16, "Y–Ga": 3.33, "Y–Ti": 3.36}, "lowest_mixture_of_other_formulas": [{"formula": "Y3Ga5O12", "space_group": "Ia-3d", "share_of_atoms": 0.87, "formation_energy_eV_per_atom": -2.82, "structure_is_from": "the Materials Project"}, {"formula": "TiO2", "space_group": "I4_1/amd", "share_of_atoms": 0.13, "formation_energy_eV_per_atom": -3.326, "structure_is_from": "the Materials Project"}], "energy_above_that_mixture_meV_per_atom": 54}, "structure": {"cell": {"a": 7.952, "c": 5.037}, "sites": [["Y", "3e", 0.422, 0, 0], ["Ga", "2d", "1/3", "2/3", 0.4629], ["Ga", "3f", 0.76, 0, 0.5], ["Ti", "1a", 0, 0, 0], ["O", "2d", "1/3", "2/3", 0.8203], ["O", "6g", 0.0664, 0.2206, 0.76], ["O", "6g", 0.1334, 0.674, 0.2875]], "relaxed_in": "r²SCAN", "before_relaxation": {"source": "a guess, made by putting other elements into a known structure and scaling its cell", "space_group": "P321", "cell": {"a": 8.03, "c": 4.97}, "sites": [["Y", "3e", 0.4214, 0, 0], ["Ga", "2d", "1/3", "2/3", 0.4683], ["Ga", "3f", 0.7593, 0, 0.5], ["Ti", "1a", 0, 0, 0], ["O", "2d", "1/3", "2/3", 0.8216], ["O", "6g", 0.0758, 0.217, 0.7647], ["O", "6g", 0.1455, 0.6887, 0.3011]]}}, "notes_on_the_results": {"notes": ["Through its 8 O, Y shares edges with 4 Y, 4 Ga and 1 Ti, and corners with 6 Ga. Through its 4 O, Ga1 shares edges with 3 Y, and corners with 3 Y and 3 Ga (Ga–O–Ga 113°). Through its 6 O, Ga2 shares edges with 2 Y, 2 Ga and 2 Ti, and corners with 4 Y and 2 Ga (Ga–O–Ga 113°). Through its 6 O, Ti shares edges with 3 Y and 6 Ga.", "The formation energy is relative to hcp Y (ferromagnetic in r²SCAN, unlike the real metal; the moments lower that metal by about 40 meV per Y atom), α-Ga, ω-Ti (lower in r²SCAN than its usual form) and O₂ molecules.", "The TiO₂ in the mixture lies 14 meV per atom below its usual form, which is in space group P4_2/mnm (COD 9001681).", "No moments survive from a start with parallel spins.", "The band gap is direct, at Γ."]}, "run_times": {"relaxation_and_ground_state": ["The learned potential PET-MAD, first guess at the structure, which DFT may not use (23 atoms): 14 s on 4 vCPUs (AMD EPYC).", "r²SCAN single point, 2 runs (23 atoms): 31 s (36 k-points, spin-polarised) and 33 s (180 k-points) on 4 vCPUs (AMD EPYC).", "r²SCAN relaxation (23 atoms, 36 k-points, 4 steps): 26 s on 4 vCPUs (AMD EPYC).", "r²SCAN single point with band energies (23 atoms, 36 k-points, bands at 54 k-points): 16 s on 16 vCPUs (AMD EPYC).", "r²SCAN single point with band energies (23 atoms, 36 k-points, bands at 4 k-points): 16 s on 4 vCPUs (AMD EPYC).", "Together these used 12 vCPU-minutes."]}}